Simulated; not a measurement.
{"formula": "SrAgZn2Sn", "space_group": "Imm2", "property": "optical response and colour of a metal", "method": {"name": "r²SCAN", "program": "dft", "known_error": "In our tests on 21 metals, its reflectance near 633 nm missed the measured one by 4 percentage points in the median, but by 19 to 28 in copper, TiN and AuAl₂, and in an earlier test by 38 in VN."}, "notes": ["The spectrum is that of independent particles, without local fields or spin–orbit coupling. The free electrons' damping isn't calculated, but taken as 0.1 eV. The transitions between bands are smeared by 0.1 eV, and their lifetimes, which would smooth peaks and dips, are left out.", "A reflectance is a flat surface's at normal incidence, and the colour is that of its mirror reflection in daylight. They and ε are means over polarisations. The film is free-standing and has that mean ε, and the sunlight is AM1.5G. The sphere is far smaller than the wavelength, and a value for a range is a mean over photon energy. The dip is the lowest clear local minimum from 390 to 750 nm, and its place is only rough.", "r²SCAN puts the filled d bands of Ag too high, so any transitions from them begin too low, in a true metal by some tenths of an eV.", "The lowest plasmon is taken as the first energy at which ε₁ rises through zero with an ε₂ under 2, or under 5 if that zero is sharp. The strongest peak of energy loss can lie far higher. Over 8 eV ε₁ often grazes zero, so the plasmon can be many eV wide, and another zero could have counted. Its energy hasn't been tested against measurement."], "values": {"unscreened_plasma_energy_of_free_electrons_eV": 5.3, "least_unscreened_plasma_energy_over_polarisations_eV": 4.73, "polarisation_of_plasmon_and_onset": "along c", "lowest_plasmon_eV": 11.34, "interband_onset_eV": null, "reflectance_percent": {"450 nm": 53, "550 nm": 54, "633 nm": 56, "650 nm": 56}, "permittivity_at_633_nm": {"ε1": -3.7, "ε2": 16}, "dip_in_reflectance": {"wavelength_nm": 560, "reflectance_percent": 53}, "interband_ε2": {"0.5 eV": 25, "0.75 eV": 29, "1 eV": 16, "1.25 eV": 17, "1.5 eV": 19, "2 eV": 15, "3 eV": 11, "5 eV": 4.7}, "plasmonic_quality_−ε1/ε2_at_633_nm": 0.23, "colour_CIELAB": {"L*": 79, "a*": -2, "b*": 1, "C*": 2}, "sunlight_absorbed_by_an_opaque_piece_percent": 40, "daylight_through_a_10_nm_film_percent": 29, "width_of_hyperbolic_range_eV": 0.0, "absorption_of_a_small_sphere_in_water_um2_per_um3": {"400 to 700 nm": 19, "700 to 1350 nm": 6.3}, "mean_interband_ε2_from_800_to_2500_nm": 21}, "structure": {"cell": {"a": 4.539, "b": 4.607, "c": 10.913}, "sites": [["Sr", "2a", 0, 0, 0], ["Ag", "2b", 0, 0.5, 0.2425], ["Zn", "2a", 0, 0, 0.6252], ["Zn", "2b", 0, 0.5, 0.7392], ["Sn", "2a", 0, 0, 0.3804]], "relaxed_in": "r²SCAN", "starting_structure": "a calculated one from the Alexandria database"}, "ground_state": {"method": "r²SCAN", "program": "dft", "energy_above_hull_meV_per_atom": 78, "magnetic_order": "none"}, "notes_on_the_results": {"notes": ["The free electrons' plasma energy is 5.30 eV (4.7 along a, 4.9 along b and 6.2 along c). The plasmon is given for light polarised along c, where the crystal conducts best. With the transitions between bands, the lowest plasmon lies at 11.34 eV, where that polarisation's ε₁ rises through zero and ε₂, with the free electrons' part, is 0.80.", "Up to 8 eV, the mean ε₂ of the transitions between bands has local peaks of 31 at 0.6 eV, 20 at 1.5 eV and 19 at 2.5 eV. For light polarised along c, the ε₂ of the transitions between bands is already over 1 at 0.3 eV, the lowest energy that is looked at, so no onset is given. A clear window, in which it stays under 1 just above the plasmon, is looked for only where the plasmon lies under 5 eV.", "At 633 nm, by axis, ε is 1.3 + 15i along a, −1.4 + 17i along b and −11 + 16i along c. Depending on the polarisation, it reflects 47% along a, 53% along b and 66% along c, a contrast of 19 points.", "The absorption of a small sphere of it in water has no strong, clear peak between 0.5 and 5 eV, but rises to 111 μm² per μm³ by 5 eV. The sphere's plasmon needs ε₁ near −3.5 and a small ε₂.", "From 1.06 eV to 1.81 eV, ε₁ is negative for one polarisation and positive for another, and that is the widest of several such stretches. But to count as hyperbolic it has to be larger in size than ε₂ in both, and no such range is 0.05 eV wide. Within that stretch it comes nearest at 1.28 eV, where ε is 5.0 + 20i along a, 6.6 + 17i along b and −20 + 19i along c."]}, "run_times": {"this_property": ["r²SCAN single point with independent-particle optics (5 atoms, 512 k-points, 73 bands, k·p interpolation between the k-points): 81 s on 4 vCPUs (AMD EPYC)."]}}